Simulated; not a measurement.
{"formula": "Ni5SnGe", "space_group": "P4/mmm", "property": "band gap", "method": {"name": "HSE06, without phonons or spin–orbit coupling", "program": "dft", "known_error": "In our tests HSE06 closed several narrow gaps, of up to 0.3 eV, and an optical one of 0.75 eV. A zero can also be false where the real crystal has a lower symmetry."}, "values": {"band_gap_eV": 0.0, "band_gap_with_spin_orbit_eV": null}, "structure": {"cell": {"a": 3.731, "c": 6.42}, "sites": [["Ni", "1a", 0, 0, 0], ["Ni", "4i", 0, 0.5, 0.2824], ["Sn", "1c", 0.5, 0.5, 0], ["Ge", "1b", 0, 0, 0.5]], "relaxed_in": "r²SCAN", "starting_structure": "a calculated one from the Alexandria database"}, "ground_state": {"method": "r²SCAN", "program": "dft", "energy_above_hull_meV_per_atom": 57, "band_gap_eV": 0.0, "band_gap_with_spin_orbit_eV": 0.0, "magnetic_order": "none"}, "notes_on_the_results": {"notes": ["HSE06 with spin–orbit coupling wasn't run, since so plain a metal would have no gap with it either."]}, "run_times": {"this_property": ["HSE06 single point with band energies (7 atoms, 245 k-points, bands at 5 k-points): 19 s on 16 vCPUs (AMD EPYC)."]}}